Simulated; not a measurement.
{"material": "Co(0001) on GeO₂(0001) (quartz structure)", "family": "metal films on oxides and halides", "design": {"metal": "Co(0001)", "substrate": "GeO2(0001)"}, "interface": "Co(0001) on GeO₂(0001) (quartz structure)", "metal_structure": "hcp", "model": "A clean film on a clean face, at 0 K. It is strained to a common cell with at least six of its atoms to a layer, and never to a smaller one or a multiple of that, even where the two lattices match, so it usually meets the face at many different sites. The work of adhesion is the work to part them, or twice the metal's surface energy if that is less. The contact angle follows from it by the Young–Dupré equation.", "method": "r²SCAN+rVV10 with PAW at 450 eV, in the DFT code. The learned potential PET-MAD searched for the face's reconstruction and the film's placing, and DFT relaxed the lowest that it found, with the ceramic's lower half held and the film's outer layers rigid. There is no dipole correction. Each material's crystal and surface energy, and an insulator's band edges, were calculated once beforehand, and aren't among this design's timed runs.", "check_against_measurements": {"summary": "The work of adhesion was compared with published wetting, mostly read at second hand (Harding 1970, Ogino 1973, Li 1992, Gladkikh 2015, and others). Nearly all is of liquid drops, whose works were divided by 0.78, the median ratio of the liquids' measured tensions to the calculated surface energies. On 46 pairs, changes were 0.73 J/m² off, against 0.84 for predicting none, but changes of substrate alone were no better than predicting none, and Fe, Co and Ni on silica came out about 1 J/m² too low. So the least change is supported only for a change of metal. A single contact angle, fitted to all pairs, does better, at 0.60. Pairs that reacted in the laboratory were left out, though some are allowed here, such as Ti on MgO. The angle was not scored, and the height and the barrier are unchecked. Three pairs that were found later, on Y₂O₃ and BaTiO₃, were missed by 0.4 to 0.6 J/m², and leave those figures nearly as they are. Only 16 of the listed crystals were compared, so the rest are unchecked, as are films of Sb, Bi and compounds.", "properties": {"work of adhesion": {"bar": "missed, with an error in a change of 0.73 J/m² where at most 0.45 was allowed, and 73% of signs right where 80% were needed", "least_change_taken_as_resolved": "0.8 J/m²"}}, "failed": {"a work of adhesion's change between two substrates": "an error in a change of 0.68 J/m², against a bar of 0.45 and 0.60 for predicting no change"}}, "warnings": ["A barrier below about 1 eV may be no barrier at all, since r²SCAN's Fermi level stops near its own conduction edge, which lies up to 0.8 eV below HSE06's.", "The pair was screened for reactions by a potential with no spin, which can miss this metal's."], "caution": "Some of these results are doubtful; see the notes after them.", "work_of_adhesion_J_per_m2": 0.4, "work_to_part_J_per_m2": 0.4, "work_to_part_before_sides_relax_J_per_m2": 0.41, "work_to_part_by_PET_MAD_J_per_m2": 0.15, "given_back_as_sides_relax_J_per_m2": {"film": 0.0, "ceramic": 0.0}, "contact_angle_degrees": 147, "metal_surface_energy_J_per_m2": 2.55, "ceramic_surface_energy_mean_of_both_faces_J_per_m2": 1.03, "in_the_top_angstrom_of_a_cell_of_the_bare_face": "3 O and 2 Ge", "area_angstrom2": 63.0, "film_principal_strains": [-0.0403, -0.0403], "angle_as_laid_between_film_shortest_in_plane_bond_and_face_shortest_repeat_degrees": 16.1, "k_mesh": [4, 4, 1], "electron_barrier_with_HSE06_edges_eV": 0.76, "ceramic_HSE06_gap_on_its_mesh_eV": 5.49, "barrier_range_over_the_middle_atoms_eV": 0.16, "barrier_definition": "The bulk's HSE06 conduction edge, lined up on the electrostatic potential at the slab's middle atoms, less the slab's r²SCAN+rVV10 Fermi level. The range is the span of those atoms' line-ups. That span is between single sites of a thin, relaxed slab, and isn't the mean's error. In 173 test designs the innermost atoms alone moved the mean by at most about 0.25 eV.", "bulk_HSE06_and_r2SCAN_edges_seconds_on_16_CPUs": 22, "structure_relaxed_by_PET_MAD": {"cell_angstrom": [[0.0, -8.528, 0.0], [7.386, -4.264, 0.0], [0.0, 0.0, 34.474]], "elements": ["O", "O", "O", "Ge", "Ge", "Ge", "O", "O", "O", "O", "O", "O", "Ge", "Ge", "Ge", "O", "O", "O", "O", "O", "O", "Ge", "Ge", "Ge", "O", "O", "O", "O", "O", "O", "Ge", "Ge", "Ge", "O", "O", "O", "O", "O", "O", "Ge", "Ge", "Ge", "O", "O", "O", "O", "O", "O", "Ge", "Ge", "Ge", "O", "O", "O", "O", "O", "O", "Ge", "Ge", "Ge", "O", "O", "O", "O", "O", "O", "Ge", "Ge", "Ge", "O", "O", "O", "O", "O", "O", "Ge", "Ge", "Ge", "O", "O", "O", "Co", "Co", "Co", "Co", "Co", "Co", "Co", "Co", "Co", "Co", "Co", "Co", "Co", "Co", "Co", "Co", "Co", "Co", "Co", "Co", "Co", "Co", "Co", "Co", "Co", "Co", "Co", "Co", "Co", "Co", "Co", "Co", "Co", "Co", "Co", "Co", "Co", "Co", "Co", "Co", "Co", "Co", "Co", "Co", "Co", "Co", "Co", "Co", "Co", "Co", "Co", "Co"], "positions_angstrom": [[2.959, -2.02, 5.597], [0.497, -6.284, 5.597], [5.421, -6.284, 5.597], [3.739, -9.1, 6.151], [1.277, -4.836, 6.151], [6.2, -4.836, 6.151], [0.469, -0.565, 5.665], [5.393, -9.093, 5.665], [2.931, -4.829, 5.665], [2.889, -7.739, 5.5], [0.427, -3.475, 5.5], [5.35, -3.475, 5.5], [1.307, -7.676, 6.218], [6.23, -7.676, 6.218], [3.769, -3.412, 6.218], [1.259, -4.806, 7.902], [6.183, -4.806, 7.902], [3.721, -9.071, 7.902], [1.366, -7.591, 7.98], [6.29, -7.591, 7.98], [3.828, -3.327, 7.98], [2.357, -8.69, 8.916], [7.281, -8.69, 8.916], [4.819, -4.426, 8.916], [6.236, -10.022, 9.336], [3.774, -5.758, 9.336], [1.312, -1.494, 9.336], [3.05, -8.183, 10.434], [0.588, -3.919, 10.434], [5.512, -3.919, 10.434], [3.818, -6.671, 10.822], [1.356, -2.407, 10.822], [6.279, -10.935, 10.822], [0.554, -6.887, 11.302], [5.478, -6.887, 11.302], [3.016, -2.623, 11.302], [3.016, -5.936, 12.193], [0.554, -1.672, 12.193], [5.478, -10.2, 12.193], [1.361, -6.17, 12.684], [6.285, -6.17, 12.684], [3.823, -10.434, 12.684], [0.826, -4.608, 13.26], [5.727, -4.612, 13.24], [3.272, -8.878, 13.255], [1.165, -7.233, 14.077], [6.098, -7.221, 14.084], [3.631, -2.957, 14.083], [2.195, -8.538, 14.58], [7.13, -8.528, 14.581], [4.651, -4.276, 14.565], [6.206, -9.956, 14.986], [3.711, -5.684, 14.995], [1.276, -1.43, 15.022], [2.958, -8.102, 16.102], [0.488, -3.834, 16.115], [5.433, -3.857, 16.081], [3.597, -6.534, 16.497], [1.138, -2.272, 16.528], [6.068, -10.816, 16.478], [0.104, -6.859, 17.47], [5.04, -6.834, 17.463], [2.549, -2.599, 17.533], [2.595, -5.567, 17.563], [0.152, -1.28, 17.585], [5.04, -9.849, 17.516], [0.044, -6.986, 19.209], [4.982, -6.988, 19.202], [2.507, -2.738, 19.274], [6.576, -9.915, 19.938], [4.131, -5.678, 19.979], [1.645, -1.433, 20.052], [6.634, -4.152, 19.804], [4.156, -8.424, 19.736], [1.731, -4.184, 19.846], [0.072, -1.327, 19.32], [4.982, -9.862, 19.249], [2.536, -5.611, 19.298], [4.128, -2.714, 19.873], [1.651, -7.001, 19.852], [6.582, -6.996, 19.856], [1.124, -8.248, 23.051], [1.691, -10.54, 23.022], [3.969, -11.204, 23.02], [6.242, -11.863, 23.044], [2.256, -12.846, 23.035], [4.53, -13.505, 23.021], [6.803, -14.154, 23.06], [2.826, -15.143, 23.051], [5.102, -15.8, 23.059], [7.374, -16.45, 23.042], [3.401, -17.433, 23.041], [5.675, -18.093, 23.05], [0.557, -14.488, 23.051], [7.183, -12.846, 24.987], [0.37, -10.878, 24.979], [2.638, -11.529, 24.964], [4.905, -12.193, 24.969], [0.934, -13.171, 24.982], [3.206, -13.826, 24.975], [5.476, -14.483, 24.986], [1.503, -15.468, 24.985], [3.775, -16.126, 24.987], [6.048, -16.782, 24.987], [2.073, -9.24, 24.98], [4.344, -9.896, 24.975], [6.614, -19.081, 24.987], [1.124, -8.252, 26.97], [1.692, -10.548, 26.97], [3.964, -11.205, 26.97], [6.237, -11.861, 26.97], [2.26, -12.845, 26.97], [4.533, -13.501, 26.97], [6.805, -14.157, 26.97], [2.828, -15.141, 26.97], [5.101, -15.797, 26.97], [7.373, -16.453, 26.97], [3.396, -17.437, 26.97], [5.669, -18.093, 26.97], [0.556, -14.485, 26.97], [7.184, -12.845, 28.974], [0.366, -10.876, 28.974], [2.639, -11.532, 28.974], [4.911, -12.189, 28.974], [0.934, -13.173, 28.974], [3.207, -13.829, 28.974], [5.479, -14.485, 28.974], [1.502, -15.469, 28.974], [3.775, -16.125, 28.974], [6.048, -16.781, 28.974], [2.071, -9.236, 28.974], [4.343, -9.892, 28.974], [6.616, -19.077, 28.974]]}, "structure_relaxed_by_DFT": {"cell_angstrom": [[0.0, -8.528, 0.0], [7.386, -4.264, 0.0], [0.0, 0.0, 34.474]], "elements": ["O", "O", "O", "Ge", "Ge", "Ge", "O", "O", "O", "O", "O", "O", "Ge", "Ge", "Ge", "O", "O", "O", "O", "O", "O", "Ge", "Ge", "Ge", "O", "O", "O", "O", "O", "O", "Ge", "Ge", "Ge", "O", "O", "O", "O", "O", "O", "Ge", "Ge", "Ge", "O", "O", "O", "O", "O", "O", "Ge", "Ge", "Ge", "O", "O", "O", "O", "O", "O", "Ge", "Ge", "Ge", "O", "O", "O", "O", "O", "O", "Ge", "Ge", "Ge", "O", "O", "O", "O", "O", "O", "Ge", "Ge", "Ge", "O", "O", "O", "Co", "Co", "Co", "Co", "Co", "Co", "Co", "Co", "Co", "Co", "Co", "Co", "Co", "Co", "Co", "Co", "Co", "Co", "Co", "Co", "Co", "Co", "Co", "Co", "Co", "Co", "Co", "Co", "Co", "Co", "Co", "Co", "Co", "Co", "Co", "Co", "Co", "Co", "Co", "Co", "Co", "Co", "Co", "Co", "Co", "Co", "Co", "Co", "Co", "Co", "Co", "Co"], "positions_angstrom": [[2.959, -2.02, 5.597], [0.497, -6.284, 5.597], [5.421, -6.284, 5.597], [3.739, -9.1, 6.151], [1.277, -4.836, 6.151], [6.2, -4.836, 6.151], [0.469, -0.565, 5.665], [5.393, -9.093, 5.665], [2.931, -4.829, 5.665], [2.889, -7.739, 5.5], [0.427, -3.475, 5.5], [5.35, -3.475, 5.5], [1.307, -7.676, 6.218], [6.23, -7.676, 6.218], [3.769, -3.412, 6.218], [1.259, -4.806, 7.902], [6.183, -4.806, 7.902], [3.721, -9.071, 7.902], [1.366, -7.591, 7.98], [6.29, -7.591, 7.98], [3.828, -3.327, 7.98], [2.357, -8.69, 8.916], [7.281, -8.69, 8.916], [4.819, -4.426, 8.916], [6.236, -10.022, 9.336], [3.774, -5.758, 9.336], [1.312, -1.494, 9.336], [3.05, -8.183, 10.434], [0.588, -3.919, 10.434], [5.512, -3.919, 10.434], [3.818, -6.671, 10.822], [1.356, -2.407, 10.822], [6.279, -10.935, 10.822], [0.554, -6.887, 11.302], [5.478, -6.887, 11.302], [3.016, -2.623, 11.302], [3.016, -5.936, 12.193], [0.554, -1.672, 12.193], [5.478, -10.2, 12.193], [1.361, -6.17, 12.684], [6.285, -6.17, 12.684], [3.823, -10.434, 12.684], [0.808, -4.614, 13.244], [5.724, -4.613, 13.228], [3.262, -8.88, 13.236], [1.149, -7.251, 14.049], [6.08, -7.241, 14.055], [3.615, -2.98, 14.053], [2.176, -8.556, 14.571], [7.107, -8.546, 14.577], [4.638, -4.29, 14.562], [6.176, -9.968, 14.963], [3.709, -5.711, 14.956], [1.264, -1.456, 14.98], [2.95, -8.113, 16.068], [0.485, -3.844, 16.082], [5.423, -3.859, 16.057], [3.599, -6.547, 16.481], [1.139, -2.281, 16.51], [6.058, -10.817, 16.48], [0.119, -6.86, 17.418], [5.053, -6.869, 17.405], [2.565, -2.616, 17.472], [2.597, -5.563, 17.51], [0.144, -1.277, 17.528], [5.031, -9.856, 17.504], [0.07, -6.971, 19.173], [5.005, -6.983, 19.16], [2.522, -2.725, 19.229], [6.613, -9.889, 19.894], [4.17, -5.64, 19.897], [1.677, -1.39, 19.968], [6.631, -4.133, 19.739], [4.167, -8.407, 19.71], [1.724, -4.17, 19.778], [0.084, -1.308, 19.278], [4.998, -9.853, 19.255], [2.556, -5.594, 19.259], [4.143, -2.723, 19.837], [1.689, -7.008, 19.784], [6.618, -7.002, 19.784], [1.129, -8.244, 22.982], [1.695, -10.534, 22.956], [3.972, -11.199, 22.947], [6.244, -11.858, 22.972], [2.26, -12.836, 22.967], [4.534, -13.5, 22.948], [6.806, -14.15, 22.995], [2.831, -15.136, 22.983], [5.106, -15.792, 22.995], [7.376, -16.442, 22.968], [3.406, -17.426, 22.97], [5.68, -18.089, 22.98], [0.561, -14.477, 22.984], [7.191, -12.837, 24.96], [0.376, -10.872, 24.95], [2.647, -11.525, 24.938], [4.916, -12.183, 24.937], [0.942, -13.166, 24.951], [3.214, -13.821, 24.945], [5.483, -14.476, 24.957], [1.509, -15.462, 24.958], [3.781, -16.121, 24.959], [6.057, -16.775, 24.958], [2.079, -9.231, 24.947], [4.35, -9.889, 24.945], [6.622, -19.073, 24.956], [1.127, -8.246, 27.056], [1.695, -10.542, 27.056], [3.968, -11.198, 27.056], [6.24, -11.854, 27.056], [2.263, -12.838, 27.056], [4.536, -13.494, 27.056], [6.808, -14.15, 27.056], [2.831, -15.134, 27.056], [5.104, -15.79, 27.056], [7.376, -16.446, 27.056], [3.4, -17.43, 27.056], [5.672, -18.086, 27.056], [0.559, -14.478, 27.056], [7.187, -12.838, 29.06], [0.37, -10.87, 29.06], [2.642, -11.526, 29.06], [4.914, -12.182, 29.06], [0.938, -13.166, 29.06], [3.21, -13.822, 29.06], [5.483, -14.478, 29.06], [1.506, -15.462, 29.06], [3.778, -16.118, 29.06], [6.051, -16.774, 29.06], [2.074, -9.23, 29.06], [4.346, -9.886, 29.06], [6.619, -19.07, 29.06]]}, "notes_on_the_results": {"known_limit": "The work to part is the strained film's, while the metal's surface energy is the unstrained one. The contact angle, the cap on the work of adhesion and any interface energy therefore mix the two, and may be biased where the strain changes the film's area by over 5%, as it does in this cell. The size of that bias wasn't calculated. "}, "run_times": ["search of a film's placings with PET-MAD (133 atoms): 173 s on 16 vCPUs (Intel Xeon).", "r²SCAN+rVV10 relaxation of a slab (133 atoms): 444 s on 60 vCPUs (Intel Xeon).", "r²SCAN+rVV10 relaxation of a slab, 4 runs (52 to 81 atoms): 92 to 390 s each on 16 vCPUs (AMD EPYC).", "r²SCAN+rVV10 levels of a slab (133 atoms): 182 s on 60 vCPUs (AMD EPYC)."]}